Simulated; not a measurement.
{"formula": "Ca4PdPt", "space_group": "P4/mmm", "property": "optical response and colour of a metal", "method": {"name": "r²SCAN", "program": "dft", "known_error": "In our tests on 21 metals, its reflectance near 633 nm missed the measured one by 4 percentage points in the median, but by 19 to 28 in copper, TiN and AuAl₂, and in an earlier test by 38 in VN."}, "notes": ["The spectrum is that of independent particles, without local fields or spin–orbit coupling. The free electrons' damping isn't calculated, but taken as 0.1 eV. The transitions between bands are smeared by 0.1 eV, and their lifetimes, which would smooth peaks and dips, are left out.", "A reflectance is a flat surface's at normal incidence, and the colour is that of its mirror reflection in daylight. They and ε are means over polarisations. The film is free-standing and has that mean ε, and the sunlight is AM1.5G. The sphere is far smaller than the wavelength, and a value for a range is a mean over photon energy.", "The lowest plasmon is taken as the first energy at which ε₁ rises through zero with an ε₂ under 2, or under 5 if that zero is sharp. The strongest peak of energy loss can lie far higher."], "structure": {"cell": {"a": 4.935, "c": 6.986}, "sites": [["Ca", "4i", 0, 0.5, 0.253], ["Pd", "1a", 0, 0, 0], ["Pt", "1d", 0.5, 0.5, 0.5]], "relaxed_in": "r²SCAN", "starting_structure": "a calculated one from the Alexandria database"}, "values": {"unscreened_plasma_energy_of_free_electrons_eV": 2.73, "least_unscreened_plasma_energy_over_polarisations_eV": 2.61, "polarisation_of_plasmon_and_onset": "none, as they are those of the mean ε", "lowest_plasmon_eV": 4.67, "interband_onset_eV": null, "width_of_clear_window_above_plasmon_eV": 0.0, "reflectance_percent": {"450 nm": 44, "550 nm": 73, "633 nm": 68, "650 nm": 67}, "permittivity_at_633_nm": {"ε1": -12, "ε2": 15}, "interband_ε2": {"0.5 eV": 17, "0.75 eV": 27, "1 eV": 31, "1.25 eV": 34, "1.5 eV": 30, "2 eV": 14, "3 eV": 3.3, "5 eV": 3.6}, "plasmonic_quality_−ε1/ε2_at_633_nm": 0.77, "colour_CIELAB": {"L*": 88, "a*": -11, "b*": 19, "C*": 22}, "sunlight_absorbed_by_an_opaque_piece_percent": 40, "daylight_through_a_10_nm_film_percent": 42, "width_of_hyperbolic_range_eV": 0.0, "absorption_of_a_small_sphere_in_water_um2_per_um3": {"400 to 700 nm": 45, "700 to 1350 nm": 4.5}, "mean_interband_ε2_from_800_to_2500_nm": 29}, "ground_state": {"method": "r²SCAN", "program": "dft", "energy_above_hull_meV_per_atom": 46, "magnetic_order": "none"}, "notes_on_the_results": {"notes": ["The free electrons' plasma energy is 2.73 eV (2.8 across c and 2.6 along c). The mean ε₁ first rises through zero at 0.45 eV, but with an ε₂ of 23 that is too damped to count as a plasmon. The lowest zero that is sharp, or has little loss, is the plasmon at 4.67 eV. By axis, the lowest plasmons are: 4.65 eV (a zero at 0.45 eV is too damped) across c and 4.71 eV (a zero at 0.46 eV is too damped) along c.", "Up to 8 eV, the mean ε₂ of the transitions between bands has local peaks of 34 at 1.2 eV, 6.0 at 4.1 eV, 4.7 at 5.4 eV and 4.1 at 7.0 eV. It is already over 1 at 0.3 eV, the lowest energy that is looked at, so no onset is given. It is over 1 at the plasmon, so no clear window, in which it would stay under 1, opens there.", "Between 0.5 and 5 eV, a small sphere of it in water absorbs with its most prominent peak at 2.61 eV, where its cross-section for each volume is 99 μm² per μm³ and ε is −3.6 + 2.6i for the polarisation that absorbs most. The sphere's plasmon needs ε₁ near −3.5 and a small ε₂.", "From 5.67 eV to 5.88 eV, ε₁ is negative for one polarisation and positive for another. But to count as hyperbolic it has to be larger in size than ε₂ in both, and no such range is 0.05 eV wide. Within that stretch it comes nearest at 5.83 eV, where ε is 0.28 + 4.4i across c and −0.29 + 4.6i along c."]}, "run_times": {"this_property": ["r²SCAN single point with independent-particle optics (6 atoms, 392 k-points, 196-point k-mesh for the optics, 116 bands, k·p interpolation between the k-points): 55 s on 4 vCPUs (AMD EPYC)."]}}